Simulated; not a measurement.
{"step": "C–H + H₂O → C–OH + H₂", "site": "a dangling bond on C, backed by three C (a C on a Si site of the top layer)", "place": "0.9 Å into the 4H-SiC from interface 1, the Si face, (0001), of 4H-SiC under SiO₂", "stack": "SiO₂ on the polar faces of 4H-SiC (model 4)", "series": ["a molecule that takes the H off one passivated site (at H183, a dangling bond on C, backed by three C (a C on a Si site of the top layer)) in a stack of SiO₂ on the polar faces of 4H-SiC (model 4), by the molecule", "water at one passivated site (at H183, a dangling bond on C, backed by three C (a C on a Si site of the top layer)) in a stack of SiO₂ on the polar faces of 4H-SiC (model 4), by the passivant"], "model": "The clean cell has 280 atoms and is 11.1 × 11.1 Å in the plane. It repeats 15 Å of 4H-SiC and 11 Å of amorphous SiO₂, with no vacuum. In the plane the 4H-SiC has r²SCAN's lattice constant (a = 3.078 Å). The film is one small, fully bonded network of about 2.3 g/cm³, which stands in for the glass. Interface 1 has 11 Si–O bonds to the film, with one C adatom on a hollow between three Si (the H3 site) and one C atom on a Si site of the top plane. Interface 2 has six C–Si and three C–O bonds to the film. The cell is one of 48 networks that were annealed by switching bonds under a model of springs, with eight H atoms on chosen sorts of site. The learned potential PET-MAD relaxed the lowest, and r²SCAN chose among eight for a low energy, a clean gap, a small field in the channel and a usual density. The cell was aged until 47 anneals and pushes with PET-MAD proposed nothing that r²SCAN put 0.01 eV lower. r²SCAN then relaxed its atoms and its period. A real interface has many local structures, and this is only one.", "method": "Plane-wave PAW DFT in our DFT code, with waves that fade out about a cutoff of 510 eV and end at 561, the one k-point (¼, ¼, ¼) and 0.01 eV of Gaussian smearing. A model of springs sketched routes for this step, with its possible partners and the sides from which they meet. A learned potential followed those, and proposed 2 routes. The meta-GGA r²SCAN took a single point at each one's top, and relaxed the ends of each, with all atoms free in a fixed lattice. It ran a climbing-image nudged elastic band of five inner images on 1 of them. The screened hybrid HSE06 then relaxed that route's ends and band again. The values in the double range-separated hybrid HISS are single points on HSE06's structures. The values in r²SCAN+rVV10 and the GGA RPBE are single points on r²SCAN's structures. The periodic images of each stage's fitted dipole are removed by this study's own model of layered dielectrics. Every functional's start, top and end were solved with a search for lower electronic states. This is one step at one site of one model, and another mechanism can be lower. The energies have no vibrations, tunnelling or temperature.", "known_errors": "Against 10 measured activation energies of H₂'s reaction with dangling bonds and of the H's loss, with zero-point terms, HSE06 was 0.35 eV off on average (16% of their size). That missed our marks, but beat predicting no change between like cases. The others' mean misses were: HISS 0.36 eV (17%), r²SCAN 0.39 eV (18%). At the Si and Ge of a channel, its barriers counted from H₂ in the gas were on average 0.33 eV too low (21%), and its energies to free an H atom 0.48 eV too high (18%). Some of the measured barriers count from H₂ dissolved in the oxide, which could move that first error by 0.1 eV (6%) either way. Those are all in Si, SiGe, SiC or SiO₂, and no other material's, passivant's or step's energy was checked. In 162 cases drawn at random, a wider search from another seed found a top over 0.1 eV lower in r²SCAN for 11, by up to 1.05 eV (65% of its barrier). In 124 cases, VASP's r²SCAN barrier on the same structures differed by 0.01 eV on average (0.9%).", "notes": ["In r²SCAN another route's end, with the products placed otherwise, lies 1.78 eV under this one's, so the barrier from there is that much higher."], "conventions": "The reaction energy is the end's less the start's. Each is this route's own local minimum, with the reactants or the products side by side, and their lowest form can lie well under it. Atoms keep their numbers in the clean stack, but for added ones and the site's own H, which follow those, and z runs across the layers. Each near atom is given in one periodic image, so a bond may cross the cell's edge. An IAO charge is an atom's charge in our DFT code's intrinsic atomic orbitals.", "bonds_in_HSE06": {"broken": ["C169–H281", "O282–H284"], "formed": ["C169–O282", "H281–H284"]}, "barrier_eV": {"HSE06": 4.83, "HISS": 5.16, "r²SCAN": 4.67, "r²SCAN+rVV10": 4.64, "RPBE": 4.4}, "reverse_barrier_eV": {"HSE06": 1.9, "HISS": 2.16, "r²SCAN": 1.73, "r²SCAN+rVV10": 1.71, "RPBE": 1.49}, "reaction_energy_eV": {"HSE06": 2.93, "HISS": 3.0, "r²SCAN": 2.95, "r²SCAN+rVV10": 2.93, "RPBE": 2.91}, "eV over the neutral passivated site alone and H₂O in the gas": {"start": {"HSE06": 0.29, "HISS": 0.21, "r²SCAN": 0.02, "r²SCAN+rVV10": -0.22, "RPBE": 0.81}, "top": {"HSE06": 5.12, "HISS": 5.37, "r²SCAN": 4.7, "r²SCAN+rVV10": 4.42, "RPBE": 5.21}, "end": {"HSE06": 3.22, "HISS": 3.21, "r²SCAN": 2.97, "r²SCAN+rVV10": 2.71, "RPBE": 3.72}}, "agreement_of_the_functionals": {"spread_of_the_barrier": "0.76 eV, or 16% of HSE06's barrier", "all_give_the_reaction_energy_one_sign": true}, "paths": {"HSE06": {"distance_along_it_angstrom": [0.0, 1.02, 2.21, 3.38, 4.66, 5.6, 6.9], "uncorrected_energy_eV": [0.0, 0.52, 4.83, 4.35, 4.08, 3.11, 2.93], "lengths_angstrom": {"C169–H281": [1.09, 1.09, 1.98, 2.33, 2.29, 2.59, 3.08], "C169–O282": [3.2, 2.97, 3.03, 2.34, 1.54, 1.41, 1.4], "H281–H284": [2.42, 1.93, 2.39, 2.36, 1.49, 0.74, 0.73], "O282–H284": [0.96, 0.96, 0.96, 0.96, 0.99, 1.62, 1.81]}}, "r²SCAN": {"distance_along_it_angstrom": [0.0, 1.07, 2.27, 3.3, 4.64, 5.64, 6.88], "uncorrected_energy_eV": [0.0, 0.53, 4.68, 4.21, 4.15, 3.12, 2.95], "lengths_angstrom": {"C169–H281": [1.09, 1.09, 2.0, 2.33, 2.29, 2.6, 3.04], "C169–O282": [3.23, 2.95, 3.02, 2.45, 1.62, 1.42, 1.41], "H281–H284": [2.43, 1.95, 2.35, 2.45, 1.6, 0.73, 0.73], "O282–H284": [0.96, 0.96, 0.96, 0.97, 0.99, 1.62, 1.83]}}}, "hydrogen's_vibrations_in_r²SCAN": {"moving_atoms_with_all_others_held": ["H281", "H284"], "harmonic_modes_per_cm": {"start": [366, 1169, 1228, 1246, 2951, 3697], "top": ["345i", 387, 1111, 1152, 1336, 3683], "end": [498, 589, 691, 810, 1030, 4569]}, "zero_point_energy_to_add_eV": {"barrier": {"H": -0.185, "D": -0.131}, "reverse_barrier": {"H": -0.032, "D": -0.023}, "reaction_energy": {"H": -0.153, "D": -0.108}}}, "rates": {"about": "Estimates as (kT/h) exp(−barrier/kT), with any zero-point term above, and with no entropy or tunnelling. They are for atoms that already lie as at that end, so the supply of a reactant isn't in them. A barrier under 0.15 eV has none, nor has a path with no top between its ends, or an end that is held or that lies over a dip. The isotope ratio is from the harmonic partition functions of the modes above. An error of 0.1 eV is a factor of 18 at 125 °C, and of 6 at 400 °C.", "forward at 125 °C": {"log10_per_second": {"HSE06": -45.9, "HISS": -50.1, "r²SCAN": -43.9, "r²SCAN+rVV10": -43.5, "RPBE": -40.4}, "spread_in_decades": 9.7, "rate_over_that_with_D_for_every_moving_H": 4.9}, "forward at 400 °C": {"log10_per_second": {"HSE06": -21.6, "HISS": -24.1, "r²SCAN": -20.4, "r²SCAN+rVV10": -20.2, "RPBE": -18.4}, "spread_in_decades": 5.7, "rate_over_that_with_D_for_every_moving_H": 2.6}, "reverse at 125 °C": {"log10_per_second": {"HSE06": -10.7, "HISS": -14.0, "r²SCAN": -8.6, "r²SCAN+rVV10": -8.3, "RPBE": -5.5}, "spread_in_decades": 8.5, "rate_over_that_with_D_for_every_moving_H": 1.6}, "reverse at 400 °C": {"log10_per_second": {"HSE06": -0.8, "HISS": -2.8, "r²SCAN": 0.4, "r²SCAN+rVV10": 0.6, "RPBE": 2.2}, "spread_in_decades": 5.0, "rate_over_that_with_D_for_every_moving_H": 1.6}}, "electrons_in_HSE06": {"gap of 4H-SiC, eV": 3.13, "start": {"iao_charges": {"H281": 0.2, "O282": -0.77, "H283": 0.39, "H284": 0.38, "C169": -0.1}}, "top": {"iao_charges": {"H281": -0.24, "O282": -0.78, "H283": 0.39, "H284": 0.38, "C169": 0.23}, "localised orbitals over the valence edge of 4H-SiC": [{"eV": 0.67, "spin": "both", "filling": 1.0, "largest_shares": {"H281": 0.36, "C153": 0.11}}, {"eV": 2.34, "spin": "both", "filling": 0.0, "largest_shares": {"C169": 0.4, "H281": 0.08}}]}, "end": {"iao_charges": {"H281": -0.02, "O282": -0.55, "H283": 0.38, "H284": 0.04, "C169": 0.28}}}, "ends_in_HSE06": {"start": [{"atom": "H281", "bonds_angstrom": {"C169": 1.089}}, {"atom": "O282", "bonds_angstrom": {"H284": 0.958, "H283": 0.959}, "bond_angles_degrees": [106.7]}, {"atom": "H283", "bonds_angstrom": {"O282": 0.959}}, {"atom": "H284", "bonds_angstrom": {"O282": 0.958}}, {"atom": "C169", "bonds_angstrom": {"H281": 1.089, "C153": 1.636, "C155": 1.641, "C152": 1.644}, "bond_angles_degrees": [104.5, 105.2, 105.7, 112.9, 113.7, 113.7]}], "end": [{"atom": "H281", "bonds_angstrom": {"H284": 0.73}}, {"atom": "O282", "bonds_angstrom": {"H283": 0.965, "C169": 1.397}, "bond_angles_degrees": [110.3]}, {"atom": "H283", "bonds_angstrom": {"O282": 0.965}}, {"atom": "H284", "bonds_angstrom": {"H281": 0.73}}, {"atom": "C169", "bonds_angstrom": {"O282": 1.397, "C152": 1.622, "C155": 1.648, "C153": 1.682}, "bond_angles_degrees": [101.0, 104.1, 110.0, 112.7, 112.8, 115.7]}]}, "near_atoms_in_HSE06_angstrom": {"start": {"H284": [-0.26, -0.29, 0.62], "O282": [0.45, -0.89, 0.41], "H283": [0.03, -1.71, 0.13], "O249": [0.22, 1.59, 1.51], "O225": [-2.17, 0.44, -0.82], "H281": [0.73, 0.03, -1.56], "Si214": [-2.64, -1.03, -0.27], "O264": [-1.63, -2.16, -0.92], "Si190": [1.51, 0.93, 2.28], "C169": [0.74, 0.03, -2.65], "O271": [-2.51, -1.1, 1.31], "O280": [2.67, 0.45, 1.28], "Si205": [-0.11, 2.96, 0.7], "O229": [0.81, -0.2, 3.14], "O241": [-0.21, 2.86, -0.91], "C152": [0.36, -1.52, -3.06], "C153": [-0.4, 1.11, -3.1], "Si167": [-2.17, 0.73, -2.47], "O246": [1.63, -3.04, -0.82], "Si166": [-1.38, -2.14, -2.57], "Si170": [-0.1, 2.9, -2.54], "O233": [2.63, 2.36, -0.9], "C155": [2.27, 0.46, -3.06], "O255": [1.29, 3.74, 1.04], "Si177": [1.58, -2.89, -2.46], "Si173": [2.78, 2.22, -2.53], "Si208": [2.59, 3.67, 0.07], "Si138": [-0.51, 1.24, -5.0], "Si137": [0.33, -1.67, -4.98], "Si140": [2.43, 0.51, -4.97], "C124": [0.76, 0.02, -5.65]}, "top, those over 0.1 Å from the start": {"H284": [0.0, 0.0, 0.0], "O282": [0.63, -0.72, 0.04], "H283": [0.13, -1.53, -0.04], "H281": [0.94, 1.52, -1.59], "C169": [0.75, 0.03, -2.89], "O241": [-0.43, 3.08, -0.84], "C153": [-0.42, 1.05, -3.18], "Si170": [0.02, 2.75, -2.4], "O233": [2.83, 2.43, -0.87]}, "end, those over 0.1 Å from the start": {"H284": [0.77, 1.24, -0.26], "O282": [0.85, -0.27, -1.26], "H283": [0.19, -0.91, -0.98], "O249": [0.08, 1.74, 1.78], "H281": [1.36, 1.65, -0.15], "O264": [-1.46, -2.04, -0.94], "Si190": [1.41, 0.99, 2.35], "O280": [2.5, 0.44, 1.29], "O241": [-0.32, 3.07, -0.9], "O233": [2.86, 2.48, -0.94], "Si208": [2.67, 3.74, 0.08]}}, "in_a_second_code_eV": {"about": "r²SCAN single points on the same structures, over the start and uncorrected.", "VASP 6.6.1": {"top": 4.69, "end": 2.95}, "our DFT code": {"top": 4.68, "end": 2.95}}, "run_times": ["r²SCAN relaxation in our DFT code (280 atoms): 35 s on 16 vCPUs (AMD EPYC).", "r²SCAN single point with a search for lower states in our DFT code (280 atoms): 129 s on 16 vCPUs (AMD EPYC).", "searches for saddles and their ends with a learned potential, and not DFT (283 atoms): 134 s on one shared H100.", "r²SCAN single point in our DFT code, 2 runs (283 atoms): 52 to 84 s each on 16 vCPUs (Intel Xeon).", "r²SCAN relaxation of a reaction's end in our DFT code, 3 runs (283 atoms): 97 to 194 s each on 16 vCPUs (AMD EPYC, Intel Xeon).", "r²SCAN relaxation of a reaction's end in our DFT code (283 atoms): 10 s on one H100.", "r²SCAN elastic band in our DFT code (283 atoms): 65 s on one H100.", "r²SCAN single point with a search for lower states in our DFT code, 4 runs (283 atoms): 11 to 25 s each on one H100.", "HSE06 relaxation in our DFT code (280 atoms): 266 s on 16 vCPUs (AMD EPYC).", "HSE06 single point with a search for lower states in our DFT code (280 atoms): 32 s on one H200.", "HSE06 relaxation of a reaction's end in our DFT code, 2 runs (283 atoms): 16 to 22 s each on one H100.", "HSE06 elastic band in our DFT code (283 atoms): 125 s on one H100.", "HSE06 single point with a search for lower states in our DFT code, 3 runs (283 atoms): 30 to 45 s each on one H100.", "HSE06 single point with a search for lower states in our DFT code (283 atoms): 5,683 s on 32 vCPUs (Intel Xeon).", "HISS single point with a search for lower states in our DFT code, 2 runs (283 atoms): 45 to 80 s each on one H100.", "HISS single point with a search for lower states in our DFT code (280 atoms): 51 s on one H200.", "HISS single point with a search for lower states in our DFT code, 2 runs (283 atoms): 880 to 1,053 s each on 32 vCPUs (AMD EPYC, AMD EPYC 9755).", "RPBE single point with a search for lower states in our DFT code, 4 runs (283 atoms): 11 to 18 s each on one H100.", "RPBE single point with a search for lower states in our DFT code (280 atoms): 58 s on 16 vCPUs (AMD EPYC).", "r²SCAN+rVV10 single point with a search for lower states in our DFT code, 4 runs (283 atoms): 10 to 23 s each on one H100.", "r²SCAN+rVV10 single point with a search for lower states in our DFT code (280 atoms): 80 s on 16 vCPUs (AMD EPYC).", "r²SCAN displacements of hydrogen in our DFT code, 3 runs (283 atoms): 394 to 467 s each on 16 vCPUs (AMD EPYC 9755, Intel Xeon)."]}